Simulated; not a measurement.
{"formula": "CuAlS2", "space_group": "P-4m2", "property": "point defect", "of": {"defect": "interstitial Al"}, "method": {"name": "r²SCAN supercell at one k-point, searched from several starting structures in PBEsol, corrected for its size, and set against HSE06's band edges", "program": "VASP 6.6.1, with our DFT code for the band edges and the permittivity, and pydefect 0.10.1 for the correction"}, "notes": ["Charges from +3 to −3 were calculated, in a supercell of 48 atoms whose images lie 9.9 Å apart. There, at one mean-value k-point, away from Γ, VASP relaxed 18 defect structures with PBEsol, and then, with r²SCAN, the best at each charge that the defect held. A relaxation stops, often at its first step in the second functional, once it is predicted to gain under 4 meV more in the first or 8 meV in the second, and that gain is counted. One that runs out of steps may have up to 50 meV left. The size correction (after Kumagai and Oba) uses a static permittivity of 7.7 to 8.2 by axis.", "The remaining notes are on the crystal's structure and ground state.", "r²SCAN puts Cu's and Ag's filled d levels too high, so such a compound's gap is typically 0.6 to 1.1 eV too narrow, and can close."], "structure": {"cell": {"a": 3.709, "c": 5.326}, "sites": [["Cu", "1a", 0, 0, 0], ["Al", "1c", 0.5, 0.5, 0.5], ["S", "2g", 0, 0.5, 0.2529]], "relaxed_in": "r²SCAN", "starting_structure": "a calculated one from the Open Quantum Materials Database"}, "values": {"host_band_gap_eV": 2.76, "stable_charges": [3, 2, 1, 0, -1], "transition_levels": [{"charges": "+3/+2", "above_valence_band_eV": 0.35, "below_conduction_band_eV": 2.4}, {"charges": "+2/+1", "above_valence_band_eV": 0.75, "below_conduction_band_eV": 2.0}, {"charges": "+1/0", "above_valence_band_eV": 2.17, "below_conduction_band_eV": 0.58}, {"charges": "0/-1", "above_valence_band_eV": 2.56, "below_conduction_band_eV": 0.2}], "formation_energy_with_fermi_level_at_valence_band_top_eV": {"+3": 2.17, "+2": 2.52, "+1": 3.27, "0": 5.45, "-1": 8.0, "-2": 10.99, "-3": 13.7}, "formation_energy_with_fermi_level_in_mid_gap_eV": 4.65, "growth_for_these_energies": {"favours_the_defect": "most", "chemical_potentials_from_elements_at_0_K_eV": {"Al": -1.15}, "in_equilibrium_with": ["elemental Cu", "solid CuAl₅S₈ from the Materials Project"]}, "opposite_growth": {"chemical_potentials_from_elements_at_0_K_eV": {"Al": -3.19}, "in_equilibrium_with": ["elemental S", "solid Cu₂AlS₃ from Alexandria"], "adds_to_formation_energy_eV": 2.04}, "unpaired_electrons": {"+3": 0, "+2": 1, "+1": 0, "0": 1, "-1": 0}, "capture_of_a_carrier": {"charge_before": 2, "captures": "electron", "zero_phonon_line_eV": 2.0, "relaxation_energy_eV": 0.57, "mean_phonon_energy_meV": 35, "huang_rhys_factor": 16.2, "classical_barrier_to_nonradiative_capture_eV": 0.92, "emission_peak_if_radiative_eV": 1.44, "emission_width_at_300_K_eV": 0.43}}, "ground_state": {"method": "r²SCAN", "program": "our DFT code", "energy_above_hull_meV_per_atom": 13, "magnetic_order": "none"}, "notes_on_the_results": {"notes": ["Aligned by the mean electrostatic potential, HSE06's valence-band top lies 0.79 eV below r²SCAN's, and its conduction-band bottom level with r²SCAN's, whose gap is 1.97 eV with the supercell's settings. Unless it is said below, a deep level stays put while those edges move, so its depth changes by that edge's shift.", "At a charge of +3, it has 4 S at 2.30 Å and 4 Cu at 2.57 to 2.62 Å. At a charge of +2, with one unpaired electron and 45% of the atoms' spin on one Al and one Cu, it has 3 S at 2.25 to 2.42 Å and 2 Cu at 2.44 to 2.52 Å, and one Cu atom has moved 1.3 Å away from it. At a charge of +1, it has 3 S at 2.26 to 2.55 Å, 2 Cu at 2.44 to 2.59 Å and 2 Al at 2.62 Å, and one Cu atom has moved 1.2 Å away from it. At a charge of 0, with one unpaired electron and 40% of the atoms' spin on two Cu, it has 3 S at 2.26 to 2.44 Å, 2 Cu at 2.47 to 2.72 Å and 2 Al at 2.60 to 2.63 Å, and one Cu atom has moved 1.4 Å away from it. At a charge of −1, it has 2 Al at 2.44 Å, 4 Cu at 2.57 to 2.62 Å and 4 S at 2.65 Å.", "At a charge of −3 it or the atoms near it can rearrange, but the best such structure that was found misses being stable by 0.19 eV where it comes nearest: it has 1 S at 2.33 Å, 1 Al at 2.41 Å and 4 Cu at 2.43 to 2.76 Å, and one S atom has moved 1.3 Å away from it.", "From its element at 0 K, whatever else that would form, it costs 1.15 eV less.", "At a charge of +2 the defect can capture an electron from the conduction-band bottom, which frees 2.00 eV. The atoms then move, by 3.1 amu^½ Å in mass-weighted distance, and give 0.57 eV to phonons, so the emission peaks at 1.44 eV. Of that relaxation, 0.08 eV is the correction for the cell's size, mostly for the ions' polarisation beyond it. The motion and its forces are only those within the cell. By the forces that set off that motion, the phonons' mean energy is 35 meV, and so the Huang–Rhys factor is 16. That makes the band 0.33 eV wide at half its height in the cold, and 0.43 eV at 300 K. The two states' parabolas cross 0.92 eV up, which is the classical barrier to capture without light. Any error in HSE06's gap passes into these energies. Stiff modes rule the phonons' mean energy, so the Huang–Rhys factor is a lower bound. In our tests in GaN, this method's emission peaks were 0.15 to 0.9 eV too low.", "The size correction reaches 2.5 eV, so the energy at a charge of +3 is less sure. The level (+3/+2) lies inside r²SCAN's own valence band, and would leave the gap if it moved with that edge to HSE06's. The level (+2/+1) lies inside r²SCAN's own valence band, and would leave the gap if it moved with that edge to HSE06's. Each charge's spin was chosen at a k-point that splits degenerate levels, and in PBEsol unless another came close there, so a higher one may be the true one. Only its likeliest places were calculated, so a lower one may have been missed. Only the nearest neighbours are listed, so longer bonds may be left out. HSE06 often makes so wide a gap too narrow, by a few tenths of an eV or, in the widest, by over 2 eV, so levels may lie further from one edge or both than is given, and one just inside the true gap may be missed. The edges' error also passes into the formation energies of charged states, and of those with a shallow or localised carrier.", "The remaining notes are on the crystal's structure and ground state.", "The crystal lies 13 meV per atom above another structure of this formula, a measured one (COD 9009930) in space group I-42d."], "on_the_method": {"known_error": "This sort of defect wasn't checked systematically, but donors' levels deeper than 0.1 eV were 0.4 eV from measured ones on average, and anion vacancies' 0.6 eV; formation energies were 0.5 eV off for Schottky and Frenkel pairs, nearly all in halides, and a like calculation of neutral oxygen vacancies was 0.8 eV off."}}, "run_times": {"this_property": ["Our DFT code, r²SCAN single point (4 atoms, 108 k-points): 5 s on 4 vCPUs (AMD EPYC).", "Our DFT code, HSE06 single point with band energies (4 atoms, 108 k-points, bands at 1 k-point): 11 s on 16 vCPUs (AMD EPYC).", "Our DFT code, r²SCAN single point with band energies (4 atoms, 256 k-points, bands at 4 k-points): 6 s on 4 vCPUs (AMD EPYC).", "Our DFT code, r²SCAN DFPT Γ-point phonons, permittivity and Born charges with their ground state (4 atoms, 192 k-points, further k-points of its own for the field's response): 41 s on 4 vCPUs (AMD EPYC).", "pydefect, finite-size charge corrections, 24 runs: 2 to 3 s each on 4 vCPUs, summing to 49 s.", "Its runs, timed or not, include those on the perfect crystal, and any on an element, but not those behind its hull of competing phases."]}}